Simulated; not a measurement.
{"subject": "A step of wet etching: the Si–O bond of SiH(SiH₃)₂–OH, attacked in water by HF₂⁻, with 3 further water molecules", "context": "The cluster is a free molecule that stands for one site of silicon, with no lattice to hold it. The etchant is met in buffered and dilute HF. Clusters and etchants are crossed systematically, so this needn't be a workable etch, and one step's rate isn't a film's etch rate.", "cluster_smiles": "[SiH3][SiH:1]([SiH3])[OH:2]", "etchant_smiles": "[F-:3].F", "numbered_atoms": "1 is the centre, 2 leaves it, and 3 or an atom like it attacks. Protons on N, O, S and halogens are free to move, so the names are of the starting forms.", "total_charge": -1, "method": {"search": "A learned potential (OrbMol-v2), with a correction for the solvent that we fitted to DFT, searched at random for the complexes, intermediates and saddles, with protons passing directly or by way of the other molecules. It kept only paths on which the named etchant breaks the named bond, though a water may bind the centre too, and which leave the cluster's other bonds whole. So an attack by another of the molecules, on another bond or on a capping group may be faster. Most of that search ran on a quicker network that we taught to copy the potential, which then refined the lowest. All structures are closed shells, so no path by way of radicals, or of the solid's own electrons and holes, was searched.", "structures_and_vibrations": "B3LYP-D4 in PySCF, in a C-PCM continuum of water with SMD's radii (but at least 2 Å for metals), then converged the lowest candidates, followed each saddle downhill to both its ends by relaxations in short steps, and gave the vibrations, by differences of its forces. Its basis is def2-SVP on H to F, and def2-TZVP on heavier atoms without the main groups' f functions, with diffuse functions on N, chalcogens and halogens. Every structure, vibration and energy here is from DFT or beyond. ", "energies": "Final energies are single points by PySCF, in the def2-TZVPD basis with density fitting, in SMD's continuum of water at 25 °C, with SMD18's radii for Br and I and at least 2 Å for each metal. Elements past Kr have def2's scalar-relativistic core potentials, and there is no other relativity, no spin–orbit coupling and no counterpoise correction. The second continuum is C-PCM, with 1.2 times the van der Waals radii (1.32 Å for H, and at least 2.4 Å for metals) and no surface tensions. The values in a vacuum are on the same structures. There most ions with two or more negative charges don't bind their last electrons, which only the basis holds in. CCSD(T) is a composite estimate of its basis limit in a vacuum, with ωB97M-V's solvation energy added: Hartree–Fock in quadruple zeta, MP2's correlation extrapolated from triple and quadruple zeta (both by PySCF), and Psi4's DLPNO-CCSD(T) less its local MP2 in triple zeta, with its normal cut-offs, but for a tight one on pairs and looser ones on triples. The bases are jun-cc-pV(n+d)Z for H, B to F and Al to Cl, cc-pwCVnZ for the d block, and aug-cc-pwCVnZ less its highest diffuse shell for the heavier p block, with core potentials from Cu on. The d block's outer cores and the heavier p block's d shells are correlated, and other cores are frozen. On 14 small reactions of ours, the local approximation was 0.014 eV (0.6% of their mean size) from canonical CCSD(T) on average, and at most 0.04 eV (3%), and bound every complex a little too weakly.", "charges_and_bond_orders": "Charges, Wiberg's bond orders (both in intrinsic atomic orbitals) and frontier levels are ωB97M-V's in SMD. Atoms are numbered by their lines in that point's own structure, and angles are in degrees.", "free_energies": "A free energy adds to each method's energy the zero-point and thermal terms of a rigid rotor and harmonic oscillator, with Grimme's free-rotor entropy for soft modes, at 1 mol/L. Each state is the lowest arrangement that was found for it, with no symmetry number or entropy of conformers, so values are for one bond. Changes of conformer and of hydrogen bonds, the moves of protons away from an intermediate's centre or within the reactants' and products' complexes, and a metal's uptake of water are all taken to be fast.", "barriers_and_rates": "The barrier is the largest rise in free energy along the path, from the separate reactants, their complex, or any intermediate that is reached before that rise's top. B3LYP-D4, with estimated thermal terms, judges which minima off the path are so reached. But where such a minimum seemed deep enough to raise the barrier, and its way in lay within about 30 kJ/mol of that top, ωB97M-V at 25 °C settles it for all methods. Every method's barrier is along the path that is lowest by ωB97M-V, which needn't be its own lowest. Rates are Eyring's, with no tunnelling or recrossing. The continuum is that of pure water at 25 °C at every temperature, which is a rough stand-in for a hot or concentrated bath, and its own entropy is counted in the energy. Bringing molecules together costs a gas's entropy here, so a barrier from the separate reactants probably grows too fast with temperature, by roughly 15 kJ/mol in 100 K, and these rates give no reliable activation energy."}, "known_errors": "These calculations missed their check against measurements, in every method. On 31 measured rates of molecules in water, ωB97M-V's barriers are 13 kJ/mol (17%) off on average, which is over a hundredfold in rate. It orders 49 of 53 clearly different pairs of molecules' rates rightly, but its differences are about as far off as the measured ones are large. Against 19 etch rates of Si, Ge and their compounds, each taken as one site's barrier, it's 27 kJ/mol (30%) off, and orders only 16 of 21 clear pairs rightly, so it doesn't predict selectivities. Its 22 activation energies are 30 kJ/mol (51%) too low on average. No molecule tested an oxidation, fluoride's attack on Si, or any bond of Si or Ge but Si–O, and nothing tested HfO₂, ZrO₂, a low-k film or any III–V compound but AlN. For Si–O bonds, ωB97M-V's barriers are 13 kJ/mol (19%) too high on average for four methylsiloxanes with H₃O⁺ and OH⁻, but 30 (30%) too low against six etch rates of silica. In our own tests, three new searches in place of the one, with an earlier and less thorough way of following them up, moved 102 barriers by 4 kJ/mol (6%) on average, 13 of them by over 10, and by at most 26. Converging and vibrating the structures again in a triple-zeta basis on every atom moved 21 smaller cases' barriers by 1.2 kJ/mol (1.4%) on average, and by at most 4. The forces leave out the grid's response. Adding it, on a finer grid, moved 34 structures' free energies by 0.3 kJ/mol on average (0.4% of a typical barrier), and by at most 3.", "separate_reactants": {"about": "The zero of every level is the cluster alone at 1 mol/L, and the etchant together with its waters at 1 mol/L, each in the continuum. The etchant's waters are arranged as in a further search, for forms with fewer hydrogen bonds, whose softer vibrations lower the free energy. ", "cluster": {"centre": "Si2", "centre's_charge": 0.7, "centre's_neighbours": [{"atoms": "Si2–O1", "group": "OH, which leaves", "length_ang": 1.676, "bond_order": 0.74, "charge": -0.91, "hydrogen_bonds_accepted": 0}, {"atoms": "Si2–Si3", "group": "SiH₃", "length_ang": 2.355, "bond_order": 0.96, "charge": 0.35, "angle_from_the_leaving_atom": 112}, {"atoms": "Si2–Si4", "group": "SiH₃", "length_ang": 2.355, "bond_order": 0.96, "charge": 0.35, "angle_from_the_leaving_atom": 112}, {"atoms": "Si2–H6", "group": "H", "length_ang": 1.486, "bond_order": 0.93, "charge": -0.14, "angle_from_the_leaving_atom": 104}], "highest_filled_eV": -9.28, "lowest_empty_eV": 0.769}, "etchant_with_its_waters": {"molecules": "HF₂⁻ + 3 H₂O", "highest_filled_eV": -11.33, "imaginary_modes_counted_as_real_per_cm": ["52i"]}}, "mechanism": "associative: the centre takes a new group, and the bond breaks afterwards", "lowest_path_found": [{"point": "the reactants' complex", "molecules": "Si₃H₈O + HF₂⁻ + 3 H₂O", "free_energy_at_25_C_kJ_per_mol": {"ωB97M-V": 31.9, "PBE0-D3(BJ)": 25.3, "r²SCAN-D4": 21.0, "LC-ωPBE-D3(BJ)": 33.8, "CCSD(T)": 38.4, "ωB97M-V in C-PCM": 25.9}, "energy_without_thermal_terms_by_ωB97M-V_kJ_per_mol": -40.1, "centre": "Si2", "centre's_charge": 0.69, "centre's_neighbours": [{"atoms": "Si2–O4", "group": "OH, which leaves", "length_ang": 1.667, "bond_order": 0.76, "charge": -0.91, "hydrogen_bonds_accepted": 1}, {"atoms": "Si2–Si1", "group": "SiH₃", "length_ang": 2.356, "bond_order": 0.96, "charge": 0.34, "angle_from_the_leaving_atom": 111}, {"atoms": "Si2–Si3", "group": "SiH₃", "length_ang": 2.354, "bond_order": 0.97, "charge": 0.35, "angle_from_the_leaving_atom": 111}, {"atoms": "Si2–H13", "group": "H", "length_ang": 1.489, "bond_order": 0.92, "charge": -0.15, "angle_from_the_leaving_atom": 107}]}, {"point": "saddle 1", "what": "Between the two ends of its descents, Si2–F6 forms, H18 moves from F6 to O9 and H23 moves from O9 to F5.", "unstable_mode_per_cm": "114i", "that_mode_mostly_changes": ["Si2–F6", "F6–H18"], "free_energy_at_25_C_kJ_per_mol": {"ωB97M-V": 61.0, "PBE0-D3(BJ)": 62.8, "r²SCAN-D4": 50.7, "LC-ωPBE-D3(BJ)": 69.0, "CCSD(T)": 76.3, "ωB97M-V in C-PCM": 56.5}, "energy_without_thermal_terms_by_ωB97M-V_kJ_per_mol": -14.3, "centre": "Si2", "centre's_charge": 0.75, "centre's_neighbours": [{"atoms": "Si2–O4", "group": "OH, which leaves", "length_ang": 1.69, "bond_order": 0.71, "charge": -0.89, "hydrogen_bonds_accepted": 1}, {"atoms": "Si2–Si1", "group": "SiH₃", "length_ang": 2.35, "bond_order": 0.95, "charge": 0.34, "angle_from_the_leaving_atom": 120}, {"atoms": "Si2–Si3", "group": "SiH₃", "length_ang": 2.345, "bond_order": 0.95, "charge": 0.36, "angle_from_the_leaving_atom": 119}, {"atoms": "Si2–F6", "group": "F", "length_ang": 2.154, "bond_order": 0.19, "charge": -0.69, "hydrogen_bonds_accepted": 1, "angle_from_the_leaving_atom": 84}, {"atoms": "Si2–H13", "group": "H", "length_ang": 1.525, "bond_order": 0.82, "charge": -0.25, "angle_from_the_leaving_atom": 95}], "other_changing_bonds": [{"atoms": "F5–H23", "length_ang": 1.127, "bond_order": 0.42}, {"atoms": "F6–H18", "length_ang": 1.482, "bond_order": 0.17}, {"atoms": "O9–H18", "length_ang": 1.022, "bond_order": 0.67}, {"atoms": "O9–H23", "length_ang": 1.224, "bond_order": 0.41}]}, {"point": "intermediate 1", "what": "an adduct", "molecules": "Si₃H₈OF⁻ + HF + 3 H₂O", "free_energy_at_25_C_kJ_per_mol": {"ωB97M-V": 43.5, "PBE0-D3(BJ)": 46.7, "r²SCAN-D4": 41.4, "LC-ωPBE-D3(BJ)": 49.2, "CCSD(T)": 55.0, "ωB97M-V in C-PCM": 34.7}, "energy_without_thermal_terms_by_ωB97M-V_kJ_per_mol": -29.3, "centre": "Si2", "centre's_charge": 0.76, "centre's_neighbours": [{"atoms": "Si2–O4", "group": "OH, which leaves", "length_ang": 1.887, "bond_order": 0.44, "charge": -0.81, "hydrogen_bonds_accepted": 2}, {"atoms": "Si2–Si1", "group": "SiH₃", "length_ang": 2.356, "bond_order": 0.95, "charge": 0.33, "angle_from_the_leaving_atom": 94}, {"atoms": "Si2–Si3", "group": "SiH₃", "length_ang": 2.356, "bond_order": 0.95, "charge": 0.33, "angle_from_the_leaving_atom": 94}, {"atoms": "Si2–F5", "group": "F", "length_ang": 1.806, "bond_order": 0.39, "charge": -0.69, "hydrogen_bonds_accepted": 0, "angle_from_the_leaving_atom": 176}, {"atoms": "Si2–H13", "group": "H", "length_ang": 1.487, "bond_order": 0.9, "charge": -0.17, "angle_from_the_leaving_atom": 87}]}, {"point": "saddle 2", "what": "Between the two ends of its descents, Si2–O4 breaks, H18 moves from F6 to O9 and H24 moves from O9 to O4.", "unstable_mode_per_cm": "747i", "that_mode_mostly_changes": ["O4–H24", "O9–H24", "F6–H18"], "free_energy_at_25_C_kJ_per_mol": {"ωB97M-V": 57.1, "PBE0-D3(BJ)": 55.0, "r²SCAN-D4": 47.6, "LC-ωPBE-D3(BJ)": 57.9, "CCSD(T)": 71.7, "ωB97M-V in C-PCM": 54.0}, "energy_without_thermal_terms_by_ωB97M-V_kJ_per_mol": -7.7, "centre": "Si2", "centre's_charge": 0.74, "centre's_neighbours": [{"atoms": "Si2–O4", "group": "OH, which leaves", "length_ang": 2.015, "bond_order": 0.36, "charge": -0.79, "hydrogen_bonds_accepted": 2}, {"atoms": "Si2–Si1", "group": "SiH₃", "length_ang": 2.351, "bond_order": 0.96, "charge": 0.34, "angle_from_the_leaving_atom": 88}, {"atoms": "Si2–Si3", "group": "SiH₃", "length_ang": 2.353, "bond_order": 0.96, "charge": 0.34, "angle_from_the_leaving_atom": 88}, {"atoms": "Si2–F5", "group": "F", "length_ang": 1.759, "bond_order": 0.43, "charge": -0.68, "hydrogen_bonds_accepted": 0, "angle_from_the_leaving_atom": 178}, {"atoms": "Si2–H13", "group": "H", "length_ang": 1.486, "bond_order": 0.91, "charge": -0.17, "angle_from_the_leaving_atom": 87}], "other_changing_bonds": [{"atoms": "O4–H24", "length_ang": 1.256, "bond_order": 0.38}, {"atoms": "F6–H18", "length_ang": 1.244, "bond_order": 0.32}, {"atoms": "O9–H18", "length_ang": 1.119, "bond_order": 0.52}, {"atoms": "O9–H24", "length_ang": 1.167, "bond_order": 0.47}]}, {"point": "the products' complex", "molecules": "Si₃H₇F₂⁻ + 4 H₂O", "free_energy_at_25_C_kJ_per_mol": {"ωB97M-V": 6.2, "PBE0-D3(BJ)": 18.9, "r²SCAN-D4": 11.7, "LC-ωPBE-D3(BJ)": 17.3, "CCSD(T)": 16.7, "ωB97M-V in C-PCM": 7.1}, "energy_without_thermal_terms_by_ωB97M-V_kJ_per_mol": -72.8, "centre": "Si2", "centre's_charge": 0.79, "centre's_neighbours": [{"atoms": "Si2–O4", "group": "OH₂, which leaves", "length_ang": 3.907, "bond_order": 0, "charge": -0.8, "hydrogen_bonds_accepted": 1}, {"atoms": "Si2–Si1", "group": "SiH₃", "length_ang": 2.355, "bond_order": 0.96, "charge": 0.33}, {"atoms": "Si2–Si3", "group": "SiH₃", "length_ang": 2.355, "bond_order": 0.95, "charge": 0.33}, {"atoms": "Si2–F5", "group": "F", "length_ang": 1.826, "bond_order": 0.38, "charge": -0.65, "hydrogen_bonds_accepted": 1}, {"atoms": "Si2–F6", "group": "F", "length_ang": 1.823, "bond_order": 0.38, "charge": -0.65, "hydrogen_bonds_accepted": 1}, {"atoms": "Si2–H13", "group": "H", "length_ang": 1.487, "bond_order": 0.91, "charge": -0.17}]}], "barrier": {"at_25_C_kJ_per_mol": {"ωB97M-V": 61.0, "PBE0-D3(BJ)": 62.8, "r²SCAN-D4": 50.7, "LC-ωPBE-D3(BJ)": 69.0, "CCSD(T)": 76.3, "ωB97M-V in C-PCM": 56.5}, "range_over_the_methods_kJ_per_mol": 25.6, "that_range_as_percent_of_ωB97M-V's_barrier": 42, "by_ωB97M-V_it_runs": "from the separate reactants to saddle 1", "its_parts_by_ωB97M-V_kJ_per_mol": {"energy_in_a_vacuum": -71.9, "the_continuum": 57.6, "zero_point_energy": 10.6, "thermal_enthalpy": -7.9, "minus_T_times_entropy": 72.7}, "the_same_rise_by_the_structures'_B3LYP-D4_kJ_per_mol": 68.6}, "rates": [{"celsius": 25, "barrier_by_ωB97M-V_kJ_per_mol": 61.0, "log10_of_the_rate_per_second_with_1_mol_per_L_of_etchant": {"ωB97M-V": 2.1, "PBE0-D3(BJ)": 1.8, "r²SCAN-D4": 3.9, "LC-ωPBE-D3(BJ)": 0.7, "CCSD(T)": -0.6, "ωB97M-V in C-PCM": 2.9}, "log10_of_the_dilute_rate_constant_from_the_separate_reactants_by_ωB97M-V_L_per_mol_s": 2.1}, {"celsius": 80, "barrier_by_ωB97M-V_kJ_per_mol": 73.8, "log10_of_the_rate_per_second_with_1_mol_per_L_of_etchant": {"ωB97M-V": 2.0, "PBE0-D3(BJ)": 1.7, "r²SCAN-D4": 3.5, "LC-ωPBE-D3(BJ)": 0.8, "CCSD(T)": -0.3, "ωB97M-V in C-PCM": 2.6}}], "net_reaction": {"about": "That bond's reaction with the neutral reagent, between separate molecules in the continuum with no explicit water, each at 1 mol/L but for water, which is pure. Against eight measured equilibria, ωB97M-V's net reactions are 28 kJ/mol (109%) too favourable for the four in which HF replaces a borate's OH, and 6 (47%) off on average for the rest. Against the NBS tables (Wagman et al., J. Phys. Chem. Ref. Data 11, Suppl. 2, 1982), ωB97M-V in SMD hydrates a lone HF 14 kJ/mol (43%) too weakly, and a water 4 kJ/mol (16%) too strongly, which by itself makes the side with HF too high.", "smiles": "F + O[SiH]([SiH3])[SiH3] >> F[SiH]([SiH3])[SiH3] + O", "free_energy_at_25_C_kJ_per_mol": {"ωB97M-V": -32.0, "PBE0-D3(BJ)": -29.0, "r²SCAN-D4": -32.1, "LC-ωPBE-D3(BJ)": -30.5, "CCSD(T)": -31.5, "ωB97M-V in C-PCM": -29.2}, "energy_without_thermal_terms_by_ωB97M-V_kJ_per_mol": -40.6}, "other_saddles_or_held_points": {"about": "These are the structures' own B3LYP-D4 energies, with no thermal terms, above the reactants' complex. None is on the paths above.", "list": [{"between": ["the products' complex", "an adduct"], "is_a_saddle": false, "energy_kJ_per_mol": 21.4, "changing_bonds_ang": ["Si–O 3.37"]}, {"between": ["the reactants' complex", "an adduct"], "is_a_saddle": false, "energy_kJ_per_mol": 58.3, "changing_bonds_ang": ["Si–F 3.28"]}]}, "starts_in_the_search": 9804, "series": ["Si–OH, with H or SiH₃ on the centre, in which what changes is the number of SiH₃ groups on the centre", "SiH(SiH₃)₂–OH with each etchant"], "structures_ang": {"the separate cluster": ["O -0.884 -1.201 -1.616", "Si -0.354 0.138 -0.758", "Si -1.498 0.364 1.288", "Si 1.972 0.069 -0.392", "H -0.777 -2.074 -1.207", "H -0.682 1.289 -1.640", "H -1.045 1.600 1.982", "H -2.969 0.446 1.080", "H -1.213 -0.800 2.169", "H 2.719 -0.046 -1.674", "H 2.406 1.311 0.303", "H 2.326 -1.096 0.463"], "the reactants' complex": ["Si -0.818 1.864 2.113", "Si -1.486 1.422 -0.102", "Si -3.186 -0.207 -0.088", "O -0.197 0.937 -1.039", "F 3.781 -0.507 -1.699", "F 2.304 -1.890 -2.759", "O 1.184 -1.637 1.242", "O 2.324 0.668 0.233", "O 0.064 -1.676 -1.311", "H 0.311 2.832 2.166", "H -1.964 2.435 2.873", "H -0.388 0.611 2.793", "H -2.017 2.683 -0.689", "H -4.372 0.324 0.637", "H -3.603 -0.577 -1.468", "H -2.726 -1.437 0.608", "H -0.115 -0.051 -1.214", "H 3.053 -1.200 -2.236", "H 0.549 -1.383 1.929", "H 1.633 -0.792 0.988", "H 2.905 0.276 -0.462", "H 1.509 0.919 -0.249", "H 0.863 -1.806 -1.877", "H 0.393 -1.808 -0.391"], "saddle 1": ["Si -0.184 -0.577 -2.667", "Si 0.449 1.033 -1.076", "Si -0.882 2.959 -0.956", "O 1.325 0.562 0.290", "F -1.015 -1.729 3.238", "F -1.241 0.312 0.049", "O 1.703 -2.172 0.378", "O 0.302 0.605 2.859", "O -0.950 -2.020 0.907", "H 0.817 -1.685 -2.729", "H -0.170 0.067 -4.015", "H -1.520 -1.212 -2.501", "H 1.664 1.537 -1.849", "H -0.303 4.128 -1.685", "H -2.241 2.741 -1.525", "H -1.059 3.391 0.460", "H 0.840 0.540 1.150", "H -1.110 -1.080 0.538", "H 1.726 -1.188 0.290", "H 1.931 -2.509 -0.502", "H 1.073 0.641 3.445", "H -0.159 -0.233 3.095", "H -0.996 -1.902 2.124", "H 0.000 -2.211 0.681"], "intermediate 1": ["Si -2.069 -1.592 -1.698", "Si -0.931 0.458 -1.466", "Si 1.404 0.498 -1.777", "O -0.819 0.332 0.414", "F -1.097 0.684 -3.250", "F -2.879 0.501 1.591", "O 0.701 -1.767 1.356", "O 0.708 2.118 1.778", "O 2.305 0.057 2.649", "H -2.166 -2.392 -0.443", "H -3.466 -1.385 -2.183", "H -1.405 -2.460 -2.714", "H -1.688 1.720 -1.248", "H 2.217 0.233 -0.557", "H 1.813 -0.509 -2.798", "H 1.844 1.824 -2.304", "H 3.178 0.115 2.233", "H -0.338 -0.467 0.742", "H 0.119 1.537 1.228", "H 0.256 -2.311 2.023", "H 1.131 2.720 1.147", "H -1.964 0.415 1.071", "H 1.819 0.863 2.342", "H 1.327 -1.194 1.864"], "saddle 2": ["Si 1.610 2.215 -1.618", "Si -0.580 1.400 -1.356", "Si -1.013 -0.874 -1.776", "O -0.082 0.899 0.531", "F -1.065 1.806 -2.998", "F -1.388 -2.037 2.929", "O 0.936 -3.040 2.088", "O 2.059 -0.804 0.801", "O -1.966 -0.143 1.640", "H 2.555 1.083 -1.842", "H 1.752 3.139 -2.777", "H 2.090 2.937 -0.404", "H -1.621 2.278 -0.762", "H -0.678 -1.803 -0.665", "H -2.451 -1.079 -2.114", "H -0.233 -1.309 -2.970", "H 0.166 1.671 1.064", "H -1.691 -1.031 2.263", "H 1.352 -2.281 1.623", "H 0.071 -2.684 2.406", "H 2.331 -1.024 -0.103", "H 1.286 -0.196 0.690", "H -2.397 0.509 2.214", "H -1.044 0.367 1.138"], "the products' complex": ["Si 1.868 0.768 -1.038", "Si 0.006 1.864 -0.100", "Si -1.838 0.774 0.878", "O -1.432 -0.523 -2.839", "F 0.915 1.916 1.482", "F -0.902 1.847 -1.681", "O 1.536 -0.356 2.752", "O -0.054 -2.536 -1.418", "O 0.167 -2.305 1.370", "H 1.686 0.332 -2.450", "H 3.043 1.690 -1.019", "H 2.267 -0.427 -0.246", "H -0.005 3.351 -0.124", "H -2.231 -0.445 0.121", "H -3.023 1.682 0.846", "H -1.641 0.375 2.299", "H -0.704 -2.359 1.789", "H 1.197 -0.293 3.657", "H -1.240 0.366 -2.462", "H 1.312 0.508 2.334", "H -0.004 -2.333 -0.459", "H -0.536 -1.791 -1.836", "H 0.643 -1.594 1.866", "H -1.031 -0.510 -3.721"]}, "run_times": ["search by a learned potential (OrbMol-v2) plus a model of solvation (24 atoms): 620 s on 32 vCPUs (Intel Xeon).", "convergence of saddles, with the descents to their ends, by B3LYP-D4 in C-PCM water, in PySCF, 5 runs (24 atoms): 388 to 602 s each on 8 vCPUs (AMD EPYC, Intel Xeon).", "relaxation of the lowest candidates by B3LYP-D4 in C-PCM water, in PySCF, 3 runs (24 atoms): 296 to 363 s each on 8 vCPUs (AMD EPYC, Intel Xeon).", "vibrations by B3LYP-D4 in C-PCM water, in PySCF, 5 runs (24 atoms): 585 to 744 s each on 16 vCPUs (AMD EPYC, Intel Xeon).", "def2-TZVPD single points in PySCF, in four functionals in SMD water, and in ωB97M-V also in C-PCM and a vacuum, 12 runs (2 to 24 atoms): 11 to 918 s each on 4 vCPUs (AMD EPYC, Intel Xeon).", "search by a learned potential (OrbMol-v2) plus a model of solvation, 3 runs (11 to 12 atoms): 17 to 333 s each on 16 vCPUs (AMD EPYC).", "relaxation of the lowest candidates by B3LYP-D4 in C-PCM water, in PySCF, 5 runs (2 to 12 atoms): 12 to 125 s each on 4 vCPUs (AMD EPYC).", "vibrations by B3LYP-D4 in C-PCM water, in PySCF, 5 runs (2 to 12 atoms): 7 to 205 s each on 4 vCPUs (AMD EPYC).", "search by a learned potential (OrbMol-v2) plus a model of solvation, 2 runs (2 to 3 atoms): 10 to 11 s each on 4 vCPUs (AMD EPYC)."]}